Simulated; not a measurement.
{"formula": "Sc5AuIn4", "space_group": "P4/mmm", "property": "plasma frequency and Fermi velocity", "method": {"name": "r²SCAN", "program": "The DFT code and BoltzTraP2 26.3.1", "known_error": "In our tests on 28 metals, its plasma frequencies missed the measured ones by 13% in the median and were mostly too high, most of all in the magnets Fe and FeSn, at 1.7 and 2.6 times the measured."}, "notes": ["BoltzTraP2 interpolated the bands from 408 irreducible k-points. The sums over the Fermi surface are at 300 K, without spin–orbit coupling. The plasma frequency is Drude's, unscreened. All electrons are taken to have one mean free path λ, which isn't calculated. Correlations that make electrons heavier are left out.", "These are the figures of the magnetic order that is given, and can change much with that order.", "The remaining notes are on the crystal's structure and ground state.", "r²SCAN can give a metal moments that are too large, or that the real one lacks, and can choose the wrong order."], "caution": "The crystal's structure or ground state is in some doubt; see the notes after the results.", "values": {"plasma_frequency_eV": 3.67, "rms_fermi_velocity_1e5_m_per_s": 4.31, "resistivity_times_mean_free_path_1e-16_ohm_m2": 18.0, "lowest_plasma_frequency_eV": 3.52, "highest_plasma_frequency_eV": 3.94, "resistivity_times_mean_free_path_along_best_axis_1e-16_ohm_m2": 17.3, "resistivity_times_mean_free_path_along_worst_axis_1e-16_ohm_m2": 18.4}, "structure": {"cell": {"a": 3.268, "c": 20.447}, "sites": [["Sc", "1a", 0, 0, 0], ["Sc", "2g", 0, 0, 0.208], ["Sc", "2g", 0, 0, 0.4143], ["Au", "1d", 0.5, 0.5, 0.5], ["In", "2h", 0.5, 0.5, 0.1041], ["In", "2h", 0.5, 0.5, 0.3112]], "relaxed_in": "r²SCAN", "starting_structure": "a calculated one from the Alexandria database"}, "ground_state": {"method": "r²SCAN", "program": "dft", "energy_above_hull_meV_per_atom": 23, "magnetic_order": "antiferromagnetic", "kind_of_order_is_decided_in_this_method": false}, "notes_on_the_results": {"notes": ["The plasma frequency is 3.52 eV in the ab plane and 3.94 along c, with a root mean square of 3.67. On their own k-mesh, these sums have 0.61 states per eV and atom at the Fermi level.", "The resistivity times λ is 18.4 × 10⁻¹⁶ Ω m² in the ab plane and 17.3 along c, with a harmonic mean of 18.0.", "The remaining notes are on the crystal's structure and ground state.", "The magnetic order is undecided, since the lowest states are too close to rank with confidence."]}, "run_times": {"this_property": ["r²SCAN single point with band energies, 7 runs (20 atoms, 242 k-points, spin-polarised): from 37 s (bands at 36 k-points) to 2.8 min (bands at 320 k-points) on 16 vCPUs (AMD EPYC), summing to 13 min.", "BoltzTraP2, band interpolation and Boltzmann transport, 4 runs (20 atoms, 36 bands): from 8 s (36 irreducible k-points) to 13 s (408 irreducible k-points) on 4 vCPUs, summing to 42 s.", "Together these used 3.5 vCPU-hours."]}}